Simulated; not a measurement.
{"formula": "LiAcIr2Ga2", "space_group": "P-3m1", "property": "plasma frequency and Fermi velocity", "method": {"name": "r²SCAN", "program": "The DFT code and BoltzTraP2 26.3.1", "known_error": "In our tests on 28 metals, its plasma frequencies missed the measured ones by 13% in the median and were mostly too high, most of all in the magnets Fe and FeSn, at 1.7 and 2.6 times the measured."}, "notes": ["BoltzTraP2 interpolated the bands from 211 irreducible k-points. The sums over the Fermi surface are at 300 K, without spin–orbit coupling. The plasma frequency is Drude's, unscreened. All electrons are taken to have one mean free path λ, which isn't calculated. Correlations that make electrons heavier are left out."], "structure": {"cell": {"a": 4.301, "c": 7.167}, "sites": [["Li", "1a", 0, 0, 0], ["Ac", "1b", 0, 0, 0.5], ["Ir", "2d", "1/3", "2/3", 0.2023], ["Ga", "2d", "1/3", "2/3", 0.8421]], "relaxed_in": "r²SCAN", "starting_structure": "a calculated one from the Alexandria database"}, "values": {"plasma_frequency_eV": 4.91, "rms_fermi_velocity_1e5_m_per_s": 7.3, "resistivity_times_mean_free_path_1e-16_ohm_m2": 15.7, "lowest_plasma_frequency_eV": 4.18, "highest_plasma_frequency_eV": 5.23, "resistivity_times_mean_free_path_along_best_axis_1e-16_ohm_m2": 13.7, "resistivity_times_mean_free_path_along_worst_axis_1e-16_ohm_m2": 22.1}, "ground_state": {"method": "r²SCAN", "program": "dft", "energy_above_hull_meV_per_atom": 0, "magnetic_order": "none"}, "notes_on_the_results": {"notes": ["The plasma frequency is 5.23 eV in the ab plane and 4.18 along c, with a root mean square of 4.91. On their own k-mesh, these sums have 0.33 states per eV and atom at the Fermi level.", "The resistivity times λ is 13.7 × 10⁻¹⁶ Ω m² in the ab plane and 22.1 along c, with a harmonic mean of 15.7."]}, "run_times": {"this_property": ["r²SCAN single point with band energies, 2 runs (6 atoms, 450 k-points): 28 s (bands at 211 k-points) and 31 s (bands at 94 k-points) on 4 vCPUs (Intel Xeon).", "r²SCAN single point with band energies (6 atoms, 450 k-points, bands at 320 k-points): 9 s on 16 vCPUs (Intel Xeon).", "BoltzTraP2, band interpolation and Boltzmann transport, 2 runs (6 atoms, 4 bands): 9 s (94 irreducible k-points) and 12 s (211 irreducible k-points) on 4 vCPUs (AMD EPYC).", "Together these used 7.7 vCPU-minutes."]}}